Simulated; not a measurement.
{"formula": "ThOs4P12", "space_group": "Im-3", "property": "effective masses", "method": {"name": "r²SCAN without spin–orbit coupling or phonons, as the bare bands' conductivity masses, averaged over each edge's carriers at 300 K", "program": "The DFT code and BoltzTraP2 26.3.1", "known_error": "We have no test on the bands of thorium, whose masses depend strongly on the functional."}, "notes": ["The distance to the next band is the least at one k-point, among the states within 0.1 eV of the edge.", "In reality an actinide's 5f bands are much changed by spin–orbit coupling and by correlation, which are left out, so the figures for any edge that is made of them are only a rough guide."], "caution": "The crystal's structure or ground state is in some doubt; see the notes after the results.", "structure": {"cell": {"a": 8.102}, "sites": [["Th", "2a", 0, 0, 0], ["Os", "8c", 0.25, 0.25, 0.25], ["P", "24g", 0, 0.1436, 0.3551]], "relaxed_in": "r²SCAN", "starting_structure": "a calculated one from the Alexandria database"}, "values": {"electron_mass_mₑ": 1.0, "electron_density_of_states_mass_mₑ": 4.8, "effective_density_of_conduction_states_at_300_K_per_cm3": 2.6e+20, "conduction_bottom_at": "N", "distance_to_the_next_conduction_band_eV": 0.1, "hole_mass_mₑ": 0.3, "hole_density_of_states_mass_mₑ": 0.29, "effective_density_of_valence_states_at_300_K_per_cm3": 3.9e+18, "valence_top_at": "Γ", "distance_to_the_next_valence_band_eV": 0.51}, "ground_state": {"method": "r²SCAN", "program": "dft", "energy_above_hull_meV_per_atom": 0, "magnetic_order": "none"}, "notes_on_the_results": {"notes": ["The remaining notes are on the crystal's structure and ground state.", "In r²SCAN, a gap as narrow as this crystal's is often half the real one, or less."]}, "run_times": {"this_property": ["r²SCAN single point with band energies, 2 runs (17 atoms, 5×5×5 k-mesh): 7 s (bands at 1 k-point) and 14 s (bands at 18 k-points) on 4 vCPUs (Intel Xeon).", "r²SCAN single point with band energies, 5 runs (17 atoms, 5×5×5 k-mesh): from 9 s (bands at 255 k-points) to 26 s (bands at 258 k-points) on 16 vCPUs, summing to 83 s.", "BoltzTraP2, band interpolation and Boltzmann transport (17 atoms, 4 bands, 606 irreducible k-points): 12 s on 4 vCPUs (AMD EPYC).", "Together these used 24 vCPU-minutes."]}}